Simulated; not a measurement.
{"formula": "MnAu6Zn12", "space_group": "R-3", "property": "Bader charges", "method": {"name": "r²SCAN, with Bader's analysis of the density", "program": "our DFT code", "known_error": "In our tests on over 100 crystals, our DFT code's and VASP's mean charges of an element differed by 0.01 e in the median, and by about 0.3 e at most, in perchlorates, where our DFT code's match a calculation with all the electrons."}, "notes": ["Sites are numbered by element in the order of the structure's list, and are given only where an element's atoms differ by 0.05 e or more.", "A Bader charge is not an oxidation state: in a salt it's usually smaller, and in an alloy it also counts how the atoms share the space.", "Our own script averages the atoms' charges, and gives any maximum of the density on a bond between two like atoms of a non-metal or metalloid to those atoms.", "Electrons between the atoms, as in an electride, count as an atom's unless the density has a maximum there.", "The values leave out spin–orbit coupling.", "The remaining notes are on the crystal's structure and ground state.", "r²SCAN can give a metal moments that are too large, or that the real one lacks, and can choose the wrong order."], "structure": {"cell": {"a": 9.417, "c": 11.589}, "sites": [["Mn", "3a", 0, 0, 0], ["Au", "18f", 0.0168, 0.4233, 0.7151], ["Zn", "18f", 0.0479, 0.1819, 0.8104], ["Zn", "18f", 0.0544, 0.849, 0.4105]], "relaxed_in": "r²SCAN", "starting_structure": "a calculated one from the Alexandria database"}, "values": {"mean_charges_e": {"Mn": 0.77, "Au": -0.83, "Zn": 0.35}, "charges_of_unlike_sites_e": {"Zn1": 0.3, "Zn2": 0.4}, "mean_basin_volumes_Å3": {"Mn": 10.9, "Au": 20.9, "Zn": 13.4}}, "ground_state": {"method": "r²SCAN", "program": "our DFT code", "energy_above_hull_meV_per_atom": 29, "magnetic_order": "ferromagnetic"}, "run_times": {"this_property": ["Our DFT code, r²SCAN single point with Bader charges (19 atoms, 432 k-points, spin-polarised): 91 s on 16 vCPUs (AMD EPYC)."]}}